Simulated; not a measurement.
{"title": "HCl breaking the last Si–Ge back bond of (*Ge)SiBr₃, on Ge(111), with one H on each top Ge atom", "sort": "cleavage of the last back bond", "process": "chemical etching, by neutral molecules or atoms in a vacuum, with no ions, light or solvent", "equation": "(*Ge)SiBr₃ + HCl(g) → *GeH + SiBr₃Cl(g)", "notation": "A star marks an atom that is bound to the rest of the solid, a dot a dangling bond, and (g) one molecule or atom in the gas.", "surface": "Ge(111), with one H on each top Ge atom. In place of one H, a further Si atom with Br, Br and Br was bound to the surface.", "molecules": ["HCl, hydrogen chloride"], "series": [{"series": "A molecule breaks one of a surface atom's bonds (the proton's relay: none; the surface: Ge(111), with one H on each top Ge atom; the site: 1; the bond: to *Ge (a back bond); the atom's end groups: Br₃; the atom's bonds to the solid: 1; the added atom: Si)", "what_changes": "the etchant", "here": "HCl"}, {"series": "A molecule breaks one of a surface atom's bonds (the etchant: HCl; the proton's relay: none; the surface: Ge(111), with one H on each top Ge atom; the site: 1; the bond: to *Ge (a back bond); the atom's bonds to the solid: 1; the added atom: Si)", "what_changes": "the atom's end groups", "here": "Br₃"}], "method": {"slab": "The slab was cut from the bulk crystal, with 3 bilayers and an H-capped back. The lowest bilayer and its H are held. For this record DFT relaxed all but the 27 held atoms of the slab's 75 (Ge₅₄SiH₁₇Br₃), in a periodic cell of 12.00 by 12.00 Å at 120° (1.25 nm²) that is 27.5 Å high. The cell's sides and the held atoms' places were set beforehand, with our DFT code, another plane-wave PAW code.", "dft": "Plane-wave PAW DFT in VASP 6.6.1, with a cutoff of 500 eV, a 2×2 mesh of k-points shifted from Γ by 0.5 and 0.5 of a step, Gaussian smearing of 0.01 eV and a dipole correction. Each gas is one molecule in a box, at the same cutoff. The PAW datasets are VASP's Br_GW, Cl_h, Ge_GW, Ge_d, H_GW and Si, whose projectors are applied in real space on slabs. Of an element's two, the one with the d shell as valence is for its atoms in the bonds that the search named, those that leave, those bound to N, O or F before the step, and a gas's. Structures were converged on r²SCAN+rVV10's own forces, to 0.045 eV/Å unless a doubt says otherwise, by our optimiser, in which a learned potential only chooses the next point. Each energy is then a single point from a fresh start, with its total moment held at a whole number. Where a closed shell on a slab had orbitals that polarise easily, or a narrow gap, a start with opposed moments was tried too, and a triplet if that won, if the gap was narrow or, in r²SCAN+rVV10, if one atom had filled and empty levels close together. A molecule with a small gap was tried at other total moments. Other methods began from r²SCAN+rVV10's moments, and on a slab kept an open shell's total. The lowest state is given, and that search can miss a lower one. The values in HSE06-D3(BJ), rev-vdW-DF2 and RPBE are such single points on r²SCAN+rVV10's structures, and not those methods' own minima or saddles. RPBE has no dispersion term, so can put a state that dispersion binds, as it does a large adsorbed molecule, far too high. Short launches in RPBE start each run, seed its spins, and print the charges of r²SCAN+rVV10's orbitals, which they then hold still. Their energies and forces, of which VASP can warn, aren't used. HSE06's exact exchange is on VASP's coarser grid (PRECFOCK = Fast), which by an estimate puts about 1% of such cases off by 0.02 to 0.05 eV, or over 10% of a small value.", "search": "Paths were searched with the potential PET-MAD (PET-MAD-S 1.6, learned from r²SCAN without spin), with D3(BJ) added. From 1 choice of reacting atoms it relaxed 97 poses with the bonds half made, tried to climb from 3 of them to saddles, and drove the bonds from 26 other starts, and found 7 paths, repeats included. 3 of the lowest paths were then tried in DFT. The record gives one that runs downhill from the gas if there is one, and otherwise the lowest, preferring those without side reactions. Each saddle has a negative curvature in DFT, and was followed down on both sides. A lower path, or another reaction altogether, may exist. Any barrier between the gas and the path's start wasn't searched for in DFT. Beside those counts, a second search from 23 new starts, with another learned potential, offered DFT two further paths. The lowest product was also sought by a second search, from new starts.", "clusters": "A value “on a cluster” is the slab's in HSE06-D3(BJ), plus the named method's less HSE06-D3(BJ)'s on H10Br3ClGe4Si, which is cut from each structure around the reacting atoms, with H on its 9 cut bonds. A gas is its own cluster. Those runs are PySCF's, all-electron and scalar-relativistic (X2C), with density fitting and no counterpoise correction. The functionals are in x2c-TZVPPall with added diffuse functions, and the VV10 and rVV10 terms are evaluated on densities that were converged without them. Whatever the cluster leaves out, such as most of a molecule's binding by dispersion, stays the hybrid's. As a test of the cut, the change from r²SCAN+rVV10 to HSE06-D3(BJ) in the barrier differs by 0.04 eV between cluster and slab, or 2% of that value. In six steps of deposition, ωB97M-V's values on a cluster lay a mean 0.07 eV (6%) from its values on the whole slab in our DFT code, mostly binding more, and 0.19 eV (25%) for one adsorption.", "zero_point_terms": "They are harmonic, from the vibrations of 10 atoms at and around the reacting bonds, with all the others held. DFT's are from central differences of 0.03 Å, which soften the turning of an X–H, so that a free H₂'s or HF's reads up to about 200i cm⁻¹. "}, "known_errors": ["Where 17 saddles from the same search were set against experiments, mostly for small molecules on silicon and metals, r²SCAN+rVV10's energy from the gas was off by 0.38 eV on average (70% of their mean size), and too low in 16. Against seven measured activation energies of eliminations from silanes, halodisilanes and germanes in the gas, r²SCAN+rVV10 with zero-point terms was off by 0.18 eV on average (8%), and missed our mark on the changes between like reactions (0.28 eV off, or about 100% of their mean size). On those molecules ωB97M-V (7%) and CCSD(T) (5%) met our marks. The highest step of one atom's removal didn't predict the measured activation energies of eight whole etches of Si and SiO₂, and missed our mark. Three of those, all by halogens or their atoms, had a stage for which no path to a stable product was found, and the other five were off by 0.8 eV on average (about 80%). These checks, and any counts of repeated searches, are from calculations in our DFT code, another code. The quickest 26 of 28 steps that were searched afresh in both codes had the same sort of outcome, though in one a search found only a part of the path. Their r²SCAN+rVV10 barriers and other energies differed by a mean 0.018 eV (under 2%), and by at most 0.05 eV but for two reaction energies (0.13 and 0.28 eV), whose searches probably found different products. The other 2 weren't compared.", "In a random 44 steps with a whole barrier, a harder search from another seed moved that by a mean 0.04 eV (3%), and lowered no highest saddle by over 0.05 eV, but in two it found only a barrier 0.3 or 0.5 eV (5 or 48%) higher. Of eight with a partial or stray path, it lowered one by 1.05 eV (75% of those barriers' mean). Of 11 with no barrier, it gave a saddle in one. ", "Energies are electronic ones, extrapolated to no smearing, with no zero-point, thermal or entropy terms and no spin–orbit coupling. They hold for this slab and coverage, and the slab's size wasn't varied for this case."], "reacting_bonds": {"mechanism_searched": "The reacting Si atom gains Cl, and the Ge atom from which it parts gains H.", "site_and_mechanism": "directly", "bonds_to_form": ["Si72–Cl76", "Ge46–H77"], "bonds_to_break": ["Cl76–H77", "Si72–Ge46"]}, "outcome": "One saddle was found on the path.", "values": [{"quantity": "barrier", "definition": "The energy of the saddle less that of the path's start.", "eV": {"r²SCAN+rVV10": 2.05, "HSE06-D3(BJ)": 2.22, "rev-vdW-DF2": 1.88, "RPBE": 2.05, "ωB97M-V on a cluster": 2.4}, "agreement": "The slab's 3 methods with dispersion span 0.34 eV, or 17% of r²SCAN+rVV10's value.", "zero_point_term_to_add_eV": {"r²SCAN+rVV10": -0.06}}, {"quantity": "saddle's energy from the gas", "definition": "The energy of the saddle less that of the reactants apart. It's negative where the saddle lies below the gas's level.", "eV": {"r²SCAN+rVV10": 1.84, "HSE06-D3(BJ)": 1.97, "rev-vdW-DF2": 1.68, "RPBE": 2.14, "ωB97M-V on a cluster": 2.17}, "agreement": "The slab's 3 methods with dispersion agree on the sign, and span 0.29 eV, or 16% of r²SCAN+rVV10's value. RPBE, without dispersion, has the same sign as r²SCAN+rVV10.", "zero_point_term_to_add_eV": {"r²SCAN+rVV10": -0.04}}, {"quantity": "reverse barrier", "definition": "The energy of the saddle less that of the path's end.", "eV": {"r²SCAN+rVV10": 2.39, "HSE06-D3(BJ)": 2.32, "rev-vdW-DF2": 2.1, "RPBE": 2.77, "ωB97M-V on a cluster": 2.67}, "agreement": "The slab's 3 methods with dispersion span 0.29 eV, or 12% of r²SCAN+rVV10's value.", "zero_point_term_to_add_eV": {"r²SCAN+rVV10": -0.09}}, {"quantity": "largest rise", "definition": "Each method's own largest rise from one state to a later one, between the reactants and the products, among the states that it calculated. In r²SCAN+rVV10 it's from the path's start to the saddle.", "eV": {"r²SCAN+rVV10": 2.05, "HSE06-D3(BJ)": 2.22, "rev-vdW-DF2": 1.88, "RPBE": 2.14, "ωB97M-V on a cluster": 2.4}, "agreement": "The slab's 3 methods with dispersion span 0.34 eV, or 17% of r²SCAN+rVV10's value.", "zero_point_term_to_add_eV": {"r²SCAN+rVV10": -0.06}}, {"quantity": "adsorption energy", "definition": "The energy of the path's start less that of the reactants apart. It's negative where the gas binds, before it reacts. Only places near the reacting sites were searched.", "eV": {"r²SCAN+rVV10": -0.21, "HSE06-D3(BJ)": -0.26, "rev-vdW-DF2": -0.2, "RPBE": 0.1, "ωB97M-V on a cluster": -0.23}, "agreement": "The slab's 3 methods with dispersion agree on the sign, and span 0.06 eV, or 29% of r²SCAN+rVV10's value. RPBE, without dispersion, has the opposite sign to r²SCAN+rVV10.", "zero_point_term_to_add_eV": {"r²SCAN+rVV10": 0.02}}, {"quantity": "reaction energy", "definition": "The energy of the products apart less that of the reactants apart. It's negative where the step releases energy. The surface after was relaxed from this path's end, and may not be in its lowest form.", "eV": {"r²SCAN+rVV10": -0.24, "HSE06-D3(BJ)": 0.14, "rev-vdW-DF2": -0.08, "RPBE": -0.8, "ωB97M-V on a cluster": -0.05}, "agreement": "The slab's 3 methods with dispersion disagree on the sign, and span 0.38 eV, or 158% of r²SCAN+rVV10's value. RPBE, without dispersion, has the same sign as r²SCAN+rVV10.", "zero_point_term_to_add_eV": {"r²SCAN+rVV10": 0.04}}, {"quantity": "reaction energy before anything leaves", "definition": "The energy of the path's end less that of the reactants apart.", "eV": {"r²SCAN+rVV10": -0.55, "HSE06-D3(BJ)": -0.36, "rev-vdW-DF2": -0.43, "RPBE": -0.63, "ωB97M-V on a cluster": -0.5}, "agreement": "The slab's 3 methods with dispersion agree on the sign, and span 0.19 eV, or 35% of r²SCAN+rVV10's value. RPBE, without dispersion, has the same sign as r²SCAN+rVV10.", "zero_point_term_to_add_eV": {"r²SCAN+rVV10": 0.05}}, {"quantity": "desorption energy of what leaves", "definition": "The energy of the products apart less that of the path's end. It includes the surface's relaxation afterwards, and no barrier to it was searched for.", "eV": {"r²SCAN+rVV10": 0.31, "HSE06-D3(BJ)": 0.5, "rev-vdW-DF2": 0.34, "RPBE": -0.17, "ωB97M-V on a cluster": 0.45}, "agreement": "The slab's 3 methods with dispersion agree on the sign, and span 0.19 eV, or 61% of r²SCAN+rVV10's value. RPBE, without dispersion, has the opposite sign to r²SCAN+rVV10.", "zero_point_term_to_add_eV": {"r²SCAN+rVV10": -0.01}}], "rate_constants": {"about": "log₁₀ of rates in s⁻¹ over one saddle at one site, by harmonic transition-state theory. Each takes its method's energies, and r²SCAN+rVV10's quantum vibrations of the atoms that the zero-point terms cover, with those under 50 cm⁻¹ raised to that. The spread is that of the methods with dispersion. It isn't the whole error, since tunnelling, other paths, anharmonic motion and the other atoms' entropy are left out. None is given where a barrier is too low for the theory, or from a molecule that the method binds by under 3kT. They haven't been checked against measurements, and aren't rates of growth or etching.", "tables": [{"of": "From the gas over the saddle. It's for a free site and an ideal gas at 1 Torr, and holds while adsorbed molecules mostly desorb again. None is given where they would mostly fill the site.", "rates": [{"celsius": 25, "log10_per_second": {"r²SCAN+rVV10": -27.8, "HSE06-D3(BJ)": -30.0, "rev-vdW-DF2": -25.1, "RPBE": -33.0, "ωB97M-V on a cluster": -33.4}, "spread_in_decades": 8.3}, {"celsius": 250, "log10_per_second": {"r²SCAN+rVV10": -14.7, "HSE06-D3(BJ)": -15.9, "rev-vdW-DF2": -13.1, "RPBE": -17.6, "ωB97M-V on a cluster": -17.9}, "spread_in_decades": 4.8}, {"celsius": 600, "log10_per_second": {"r²SCAN+rVV10": -7.6, "HSE06-D3(BJ)": -8.3, "rev-vdW-DF2": -6.6, "RPBE": -9.3, "ωB97M-V on a cluster": -9.5}, "spread_in_decades": 2.9}]}, {"of": "From the path's start over the saddle. The molecule can desorb instead, so this doesn't rank gases by how readily they react.", "rates": [{"celsius": 25, "log10_per_second": {"r²SCAN+rVV10": -22.6, "HSE06-D3(BJ)": -25.5, "rev-vdW-DF2": -19.7, "RPBE": null, "ωB97M-V on a cluster": -28.4}, "spread_in_decades": 8.7}, {"celsius": 250, "log10_per_second": {"r²SCAN+rVV10": -8.2, "HSE06-D3(BJ)": -9.9, "rev-vdW-DF2": -6.6, "RPBE": null, "ωB97M-V on a cluster": -11.6}, "spread_in_decades": 5.0}, {"celsius": 600, "log10_per_second": {"r²SCAN+rVV10": null, "HSE06-D3(BJ)": -1.6, "rev-vdW-DF2": null, "RPBE": null, "ωB97M-V on a cluster": null}}]}, {"of": "Backwards from the path's end over the saddle. The molecule can desorb instead, so this doesn't rank gases by how readily they react.", "rates": [{"celsius": 25, "log10_per_second": {"r²SCAN+rVV10": -25.9, "HSE06-D3(BJ)": -24.8, "rev-vdW-DF2": -21.1, "RPBE": null, "ωB97M-V on a cluster": -30.6}, "spread_in_decades": 9.5}, {"celsius": 250, "log10_per_second": {"r²SCAN+rVV10": -9.0, "HSE06-D3(BJ)": -8.4, "rev-vdW-DF2": -6.3, "RPBE": null, "ωB97M-V on a cluster": -11.7}, "spread_in_decades": 5.4}, {"celsius": 600, "log10_per_second": {"r²SCAN+rVV10": 0.0, "HSE06-D3(BJ)": 0.4, "rev-vdW-DF2": 1.7, "RPBE": null, "ωB97M-V on a cluster": -1.6}, "spread_in_decades": 3.3}]}]}, "notes": ["A separate search over sites and conformers found no product of this equation alone that lies more than 0.05 eV below this path's."], "states": {"about": "All of these are r²SCAN+rVV10's, unless a key names another method. An atom's number is its place in the cell, and a bonded neighbour is any atom within about 1.3 times the sum of the covalent radii, which at a saddle can be a mere contact. Energies count from the surface before the step, with any arriving gas far away. An imaginary wavenumber is from DFT's curvature along a direction that the optimiser's model gave, so its size is roughly a lower limit. Stiff vibrations are the harmonic ones above 1300 cm⁻¹, of the atoms around the reacting bonds alone. A slab's gap and edges are those of the whole thin slab at its k-points, surface states and underside included, so they aren't the material's own. Those points omit Γ, so they can overstate even the slab's gap, and serve only to compare states. Where a molecule has no bound empty level, its LUMO is a state of its box. The dipole is the whole cell's, and is positive where its positive end is on top. Bader's charges are left out where their basins were doubtful, and on a slab with covalent bonds between like atoms, where their signs can mislead. Hirshfeld's are on another scale, and are usually several times smaller. ", "in_order": [{"state": "the surface before the step", "is": "a minimum", "lengths_Å": {"Si72–Ge46": 2.39}, "bonded_neighbours_Å": {"Ge46": "Si72 2.39, Ge39 2.45, Ge40 2.45, Ge37 2.45", "Si72": "Br75 2.22, Br73 2.22, Br74 2.22, Ge46 2.39"}, "hirshfeld_charges_e": {"Ge46": -0.01, "Si72": 0.21}, "gap_eV": {"r²SCAN+rVV10": 1.49, "HSE06-D3(BJ)": 1.82}, "band_edges_from_the_vacuum_eV": {"r²SCAN+rVV10": {"highest_filled": -4.95, "lowest_empty": -3.46}, "HSE06-D3(BJ)": {"highest_filled": -5.15, "lowest_empty": -3.33}}, "dipole_e_Å": -0.18}, {"state": "the arriving gas", "is": "a molecule of HCl", "lengths_Å": {"Cl76–H77": 1.28}, "stiff_vibrations_per_cm": [2979], "bonded_neighbours_Å": {"Cl76": "H77 1.28", "H77": "Cl76 1.28"}, "hirshfeld_charges_e": {"Cl76": -0.11, "H77": 0.11}, "homo_lumo_gap_eV": {"r²SCAN+rVV10": 7.79, "HSE06-D3(BJ)": 8.3}}, {"state": "the path's start", "is": "a minimum", "energy_eV": -0.21, "lengths_Å": {"Si72–Cl76": 4.77, "Ge46–H77": 4.87, "Cl76–H77": 1.29, "Si72–Ge46": 2.39}, "stiff_vibrations_per_cm": [2873], "bonded_neighbours_Å": {"Ge46": "Si72 2.39, Ge39 2.45, Ge40 2.45, Ge37 2.45", "Si72": "Br75 2.22, Br74 2.23, Br73 2.23, Ge46 2.39", "Cl76": "H77 1.29", "H77": "Cl76 1.29"}, "hirshfeld_charges_e": {"Ge46": -0.01, "Si72": 0.21, "Cl76": -0.08, "H77": 0.07}, "gap_eV": {"r²SCAN+rVV10": 1.49, "HSE06-D3(BJ)": 1.82}, "dipole_e_Å": -0.22}, {"state": "the saddle", "is": "a saddle", "energy_eV": 1.84, "lengths_Å": {"Si72–Cl76": 2.71, "Ge46–H77": 1.96, "Cl76–H77": 1.77, "Si72–Ge46": 2.91}, "angles_deg": {"H77–Cl76–Si72": 37, "Ge46–Si72–Cl76": 80, "Cl76–H77–Ge46": 150, "Si72–Ge46–H77": 33}, "imaginary_wavenumber_per_cm": 812, "stiff_vibrations_per_cm": [1339], "bonded_neighbours_Å": {"Ge46": "H77 1.96, Ge39 2.46, Ge37 2.47, Ge40 2.47, Si72 2.91", "Si72": "H77 1.67, Br73 2.20, Br74 2.20, Br75 2.24, Cl76 2.71, Ge46 2.91", "Cl76": "Si72 2.71", "H77": "Si72 1.67, Ge46 1.96"}, "hirshfeld_charges_e": {"Ge46": 0.07, "Si72": 0.25, "Cl76": -0.19, "H77": -0.03}, "gap_eV": {"r²SCAN+rVV10": 1.03, "HSE06-D3(BJ)": 1.39}, "dipole_e_Å": -0.41}, {"state": "the path's end", "is": "a minimum", "energy_eV": -0.55, "lengths_Å": {"Si72–Cl76": 2.03, "Ge46–H77": 1.54, "Cl76–H77": 3.04, "Si72–Ge46": 4.64}, "stiff_vibrations_per_cm": [2095], "bonded_neighbours_Å": {"Ge46": "H77 1.54, Ge40 2.43, Ge39 2.43, Ge37 2.44", "Si72": "Cl76 2.03, Br73 2.19, Br75 2.19, Br74 2.19", "Cl76": "Si72 2.03", "H77": "Ge46 1.54"}, "hirshfeld_charges_e": {"Ge46": 0.04, "Si72": 0.29, "Cl76": -0.06, "H77": -0.08}, "gap_eV": {"r²SCAN+rVV10": 1.48, "HSE06-D3(BJ)": 1.82}, "dipole_e_Å": 0.03}, {"state": "the surface after the step", "is": "a minimum", "lengths_Å": {"Ge46–H77": 1.54}, "stiff_vibrations_per_cm": [2037], "bonded_neighbours_Å": {"Ge46": "H77 1.54, Ge40 2.44, Ge39 2.44, Ge37 2.44", "H77": "Ge46 1.54"}, "hirshfeld_charges_e": {"Ge46": 0.05, "H77": -0.06}, "gap_eV": {"r²SCAN+rVV10": 1.49, "HSE06-D3(BJ)": 1.82}, "band_edges_from_the_vacuum_eV": {"r²SCAN+rVV10": {"highest_filled": -4.69, "lowest_empty": -3.2}, "HSE06-D3(BJ)": {"highest_filled": -4.87, "lowest_empty": -3.05}}, "dipole_e_Å": 0.0}, {"state": "the leaving gas", "is": "a molecule of SiBr₃Cl", "lengths_Å": {"Si72–Cl76": 2.03}, "bonded_neighbours_Å": {"Si72": "Cl76 2.03, Br73 2.19, Br74 2.19, Br75 2.19", "Cl76": "Si72 2.03"}, "hirshfeld_charges_e": {"Si72": 0.29, "Cl76": -0.09}, "homo_lumo_gap_eV": {"r²SCAN+rVV10": 5.58, "HSE06-D3(BJ)": 6.3}}]}, "structures": {"about": "Positions in Å of the reacting groups and the atoms that hold them, with the vacuum along +z. The minima and saddles are r²SCAN+rVV10's. The slab is periodic in its plane, so two bonded atoms may be printed a cell apart.", "the path's start": "Ge37 1.99 8.09 14.09; Ge39 4.00 4.60 14.09; Ge40 6.03 8.09 14.10; Ge46 4.01 6.93 14.85; Si72 3.99 6.91 17.24; Br73 5.79 5.91 18.08; Br74 4.00 8.97 18.08; Br75 2.22 5.87 18.09; Cl76 8.01 9.19 18.43; H77 6.96 8.45 18.41", "the saddle": "Ge37 1.97 8.10 14.15; Ge39 4.01 4.58 14.15; Ge40 6.05 8.11 14.14; Ge46 4.02 6.93 14.89; Si72 3.79 6.80 17.79; Br73 4.98 5.31 18.88; Br74 3.09 8.59 18.87; Br75 1.86 5.69 17.52; Cl76 6.14 8.15 17.55; H77 4.83 7.39 16.62", "the path's end": "Ge37 2.00 8.08 14.06; Ge39 4.00 4.62 14.06; Ge40 6.00 8.08 14.05; Ge46 4.00 6.93 14.81; Si72 3.94 6.96 19.45; Br73 3.95 7.01 21.64; Br74 2.20 8.06 18.70; Br75 3.86 4.88 18.76; Cl76 5.63 7.83 18.76; H77 4.01 6.92 16.35"}, "run_times": ["relaxations with the learned potential PET-MAD and D3(BJ) (75 atoms): 55 s on 8 vCPUs (AMD EPYC).", "search for the step's paths with the learned potential PET-MAD and D3(BJ) (77 atoms): 2,467 s on 16 vCPUs (AMD EPYC).", "starts for a second search with the learned potential PET-MAD and D3(BJ) (77 atoms): 175 s on 8 vCPUs (AMD EPYC).", "searches for saddles and their ends with a learned potential, and not DFT (77 atoms): 46 s on one shared H100.", "single points on a second search's paths with the learned potential PET-MAD and D3(BJ) (77 atoms): 70 s on 4 vCPUs (AMD EPYC).", "search for the lowest product with the learned potential PET-MAD and D3(BJ) (77 atoms): 79 s on 16 vCPUs (AMD EPYC).", "first guesses at the step's saddles with the learned potential PET-MAD and D3(BJ) (77 atoms): 215 s on 16 vCPUs (AMD EPYC).", "relaxations with a learned potential, and not DFT (72 atoms): 13 s on one shared H100.", "checks of the proposed structures with the learned potential PET-MAD and D3(BJ) (77 atoms): 32 s on 8 vCPUs (Intel Xeon).", "single points of a molecule or a capped cluster in HSE06-D3(BJ), ωB97M-V, r²SCAN+rVV10, in a triple-zeta basis, in PySCF, 4 runs (17 to 19 atoms): 178 to 296 s each on 16 vCPUs (AMD EPYC, Intel Xeon).", "single points of a molecule or a capped cluster in HSE06-D3(BJ), ωB97M-V, r²SCAN+rVV10, in a triple-zeta basis, in PySCF, 3 runs (2 to 14 atoms): 6 to 73 s each on 8 vCPUs (AMD EPYC, Intel Xeon)."]}